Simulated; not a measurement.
{"formula": "CrNi8Ir2", "space_group": "C2/m", "property": "magnetocrystalline anisotropy and orbital moments", "method": {"name": "r²SCAN with spin–orbit coupling, in the projected form, by second variation, summed by tetrahedra", "program": "dft", "known_error": "On 20 ferromagnetic metals in our tests, given their measured structures and orders, it had the measured easy direction for 16 and the anisotropy constant within a factor of two for 10, but another order can reverse its sign. r²SCAN has no unique form for spins that can tilt. On 60 random magnets with small cells, in the DFT code but with smearing, older PAW data and coarser k-meshes, the spin–orbit part in its multicollinear form, which we trust less, differed from the projected form's by a median of 21%, and had the other sign for 6. In the projected form, second variation came within 10% of self-consistent runs for 56 of the 58 of those that had both."}, "notes": ["With so heavy an element, second variation can be a third off a self-consistent result.", "The anisotropy is for 0 K, and includes the dipolar energy. We haven't tested the orbital moments against measurements.", "The remaining notes are on the crystal's structure and ground state.", "r²SCAN puts the magnetic metals Cr, Fe and Co too low in energy beside many of their compounds, so one that has been made can seem unstable, most of all where that element is among its competing phases.", "r²SCAN can give a metal moments that are too large, or that the real one lacks, and can choose the wrong order."], "structure": {"cell": {"a": 12.832, "b": 3.594, "c": 5.686, "beta": 105.85}, "sites": [["Cr", "2a", 0, 0, 0], ["Ni", "4i", 0.0876, 0, 0.4526], ["Ni", "4i", 0.1805, 0, 0.9132], ["Ni", "4i", 0.3665, 0, 0.8193], ["Ni", "4i", 0.4547, 0, 0.2721], ["Ir", "4i", 0.2748, 0, 0.3595]], "relaxed_in": "r²SCAN", "starting_structure": "a calculated one from the Alexandria database"}, "values": {"anisotropy_constant_MJ_per_m3": 3.17, "anisotropy_energy_meV_per_magnetic_atom": 0.36, "easy_axis": "[0.82 0 1]", "hard_axis": "[−0.14 0 1]", "direction_is_clear_of_the_k_point_error": true, "spin_magnetisation_T": 0.18, "orbital_moments_μB": {"spins along [0.82 0 1]": {"Cr": 0.017, "Ni1": 0.046, "Ni2": 0.025, "Ni3": 0.035, "Ni4": 0.042, "Ir": 0.076}, "spins along b": {"Cr": 0.01, "Ni1": 0.03, "Ni2": 0.037, "Ni3": 0.023, "Ni4": 0.035, "Ir": 0.068}}}, "ground_state": {"method": "r²SCAN", "program": "dft", "energy_above_hull_meV_per_atom": 94, "magnetic_order": "ferrimagnetic"}, "notes_on_the_results": {"notes": ["In the calculated order, spins are parallel out to 2.45 Å, and opposed in all of the Cr–Ni2 pairs at 2.50 Å and in none of the Ni1–Ni4 pairs at 2.50 Å. That leaves out the Ni atoms with smaller moments. An element's sites are numbered as they come in the structure. The real crystal's pattern can be another.", "Spin–orbit coupling is added to the collinear state by second variation. In r²SCAN the spin moments within atomic spheres are Cr −2.68, Ni1 0.60, Ni2 0.51, Ni3 0.44, Ni4 0.52, Ir 0.48 μB. The magnetic atoms are taken to be those of Cr, Ni1, Ni2 and Ni4.", "The easiest direction is [0.82 0 1]. Spins along b cost 0.356 meV per magnetic atom more, and along [−0.14 0 1], the hardest, 0.474. The barrier between the first two is K = 3.17 MJ/m³, to within about 0.16 from the k-points and how they are summed.", "In meV per magnetic atom, the energy along b less that along [0.82 0 1] is made of +0.328 from spin–orbit coupling in second variation with smearing, +0.033 from removing the smearing and −0.004 from the dipolar fields between the atoms (without a sample's shape). Half the change in each element's spin–orbit energy is Cr −0.003, Ni +0.005, Ir +0.281. That splits what two elements cause together equally between them, and would add up to the first part if second order were exact.", "Orbital moments are means over a site's atoms, projected on orthogonalised (Löwdin) atomic orbitals, in second variation, and positive where parallel to the atom's spin.", "The anisotropy field 2|K|/M would be 44.9 T and the hardness 11.26, but no field, magnetic hardness or energy product is given as a value where μ₀M is under 0.2 T.", "The dipolar part is summed over the spin density of the run without spin–orbit coupling. It leaves out each atom's field on itself, taking an atom to be all the points that lie nearest to it.", "In its projected form, r²SCAN sees the spin density only along the direction that is being tested, so a tilt of the spins away from that direction has no exchange field.", "The finest k-mesh has 2,688 points. The directions' energies are summed on it by tetrahedra, which have no smearing but converge more slowly with the k-mesh. The density, the spin and orbital moments and the elements' shares have a Gaussian smearing of 0.1 eV. The PAW data and the cutoff, of 627 eV, are the defaults of the DFT code."]}, "run_times": {"this_property": ["r²SCAN single point (11 atoms, 336 k-points, spin-polarised): 30 s on 8 vCPUs (Intel Xeon).", "NumPy and SciPy, dipolar sum over the spin density: 4 s on 8 vCPUs (Intel Xeon).", "r²SCAN single point with force-theorem magnetic anisotropy, continued from the converged state (11 atoms, 336 k-points, 2,688-point k-mesh for the non-self-consistent bands, spin-polarised): 4.8 min on 8 vCPUs (Intel Xeon).", "Together these used 43 vCPU-minutes."]}}